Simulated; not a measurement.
{"series": "Loss of OH from Al(OH)ₙF₃₋ₙ as a radical, in the gas", "what_changes": "the number of OH ligands, n", "about": "These values are gathered from the members' own records, and the series may have further members that aren't given here. A pair of members is compared in the methods that have both. The methods disagree on it if two put it in opposite orders, each by more than any stated margin, and it's otherwise too close to tell if one is within that margin. Signs are counted likewise. A percentage is null where the mean size is within the margin. Agreement between methods doesn't show that they're right.", "quantities": [{"quantity": "the reaction's enthalpy at 298 K, in kJ/mol", "methods_and_checks": ["Single points, in Gaussian bases, on PBE0-D3(BJ) structures, with shared vibrational and spin–orbit terms. CCSD(T) is in a triple-zeta basis, with MP2's correction to quadruple zeta. A member may never have been made. The check that follows covers only the members that are marked as within it. On 36 measured main-group bond enthalpies (nearly all to H, halogens or alkyls, and none of them to Ga or In), ωB97M-V is off by a mean of 10 kJ/mol (3.1%), and passes the marks that were set beforehand."], "members": [{"member": "AlF(OH)2", "ωB97M-V": 538.9, "PBE0-D3(BJ)": 511.0, "r²SCAN-D4": 514.3, "ωB97M(2)": 531.7, "CCSD(T)": 537.7}, {"member": "Al(OH)3", "ωB97M-V": 542.5, "PBE0-D3(BJ)": 513.7, "r²SCAN-D4": 516.2, "ωB97M(2)": 536.5, "CCSD(T)": 540.9}], "agreement": {"margin": 4.0, "all methods": {"on_each_member's_sign": {"agree": 2, "disagree": 0}, "on_each_pair's_order": {"agree": 0, "disagree": 0, "too_close_to_tell": 1}}, "PBE0-D3(BJ) against ωB97M-V": {"on_each_member's_sign": {"agree": 2, "disagree": 0}, "on_each_pair's_order": {"agree": 0, "disagree": 0, "too_close_to_tell": 1}, "mean_difference": -28.3, "mean_absolute_difference_as_percent_of_the_mean_size": 5.2, "mean_absolute_difference_in_changes_between_members_as_percent_of_their_mean_size": null}, "r²SCAN-D4 against ωB97M-V": {"on_each_member's_sign": {"agree": 2, "disagree": 0}, "on_each_pair's_order": {"agree": 0, "disagree": 0, "too_close_to_tell": 1}, "mean_difference": -25.4, "mean_absolute_difference_as_percent_of_the_mean_size": 4.7, "mean_absolute_difference_in_changes_between_members_as_percent_of_their_mean_size": null}, "ωB97M(2) against ωB97M-V": {"on_each_member's_sign": {"agree": 2, "disagree": 0}, "on_each_pair's_order": {"agree": 0, "disagree": 0, "too_close_to_tell": 1}, "mean_difference": -6.6, "mean_absolute_difference_as_percent_of_the_mean_size": 1.2, "mean_absolute_difference_in_changes_between_members_as_percent_of_their_mean_size": null}, "CCSD(T) against ωB97M-V": {"on_each_member's_sign": {"agree": 2, "disagree": 0}, "on_each_pair's_order": {"agree": 0, "disagree": 0, "too_close_to_tell": 1}, "mean_difference": -1.4, "mean_absolute_difference_as_percent_of_the_mean_size": 0.3, "mean_absolute_difference_in_changes_between_members_as_percent_of_their_mean_size": null}}}, {"quantity": "the length of the bond that breaks, in Å", "methods_and_checks": ["Relaxed in PBE0-D3(BJ), in the DFT code. On 33 measured gas-phase bond lengths, PBE0-D3(BJ) is off by a mean of 0.009 Å (0.5%), and passes the marks that were set beforehand."], "members": [{"member": "AlF(OH)2", "PBE0-D3(BJ)": 1.682}, {"member": "Al(OH)3", "PBE0-D3(BJ)": 1.688}]}]}